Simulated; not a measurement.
{"formula": "FeIr5", "space_group": "Cmmm", "property": "Mössbauer parameters", "of": {"nucleus": "193Ir"}, "method": {"name": "r²SCAN", "program": "dft", "known_error": "These runs use the DFT code's usual PAW data, as the ground state did."}, "notes": ["The hyperfine field rests on the calculated magnetic order, leaves out its orbital and dipolar parts, which can be as large, and isn't given as a value. It has hardly been tested at this nucleus, and may be several times off.", "Spin–orbit coupling is left out, which can move the gradients at and beside Ir. In our tests it moved some heavy elements' by next to nothing, and Bi's in Bi₂Se₃ by over half.", "The gradients are those of the magnetic state, whose order, uneven filling of the orbitals or slight distortion can give a site a gradient or an asymmetry that the structure's symmetry forbids.", "The line was fitted to shifts from −2.26 to +0.26 mm/s, so one outside that range may be further off.", "The remaining notes are on the crystal's structure and ground state.", "r²SCAN puts the magnetic metals Cr, Fe and Co too low in energy beside many of their compounds, so one that has been made can seem unstable, most of all where that element is among its competing phases.", "r²SCAN can give a metal moments that are too large, or that the real one lacks, and can choose the wrong order."], "caution": "Some of these results are doubtful; see the notes after them.", "structure": {"cell": {"a": 3.819, "b": 11.482, "c": 3.809}, "sites": [["Fe", "2a", 0, 0, 0], ["Ir", "2c", 0.5, 0, 0.5], ["Ir", "4i", 0, 0.3333, 0], ["Ir", "4j", 0, 0.1655, 0.5]], "relaxed_in": "r²SCAN", "starting_structure": "a calculated one from the Alexandria database"}, "values": {"sites": {"Ir1": {"isomer_shift_mm_per_s": 0.27, "quadrupole_splitting_mm_per_s": -1.02, "Vzz_1e21_V_per_m2": -6.61, "asymmetry": 0.0, "Vzz_axis": "along b", "contact_hyperfine_field_T": null}, "Ir2": {"isomer_shift_mm_per_s": 0.28, "quadrupole_splitting_mm_per_s": -0.41, "Vzz_1e21_V_per_m2": -2.68, "asymmetry": 0.13, "Vzz_axis": "along c", "contact_hyperfine_field_T": null}, "Ir3": {"isomer_shift_mm_per_s": 0.23, "quadrupole_splitting_mm_per_s": -0.46, "Vzz_1e21_V_per_m2": -2.91, "asymmetry": 0.42, "Vzz_axis": "along a", "contact_hyperfine_field_T": null}}, "mean_isomer_shift_mm_per_s": 0.26}, "ground_state": {"method": "r²SCAN", "program": "dft", "energy_above_hull_meV_per_atom": 22, "magnetic_order": "antiferromagnetic"}, "notes_on_the_results": {"notes": ["The parameters are for atoms at rest. Velocities are for the γ ray of 73 keV. The splitting has the sign of eQVzz, for the ground level's tabulated quadrupole moment Q of +751 mb (Stone, IAEA, INDC(NDS)-0833, 2021). A site's number counts its element's sites in the structure's order.", "At Ir1 the calculation gives a contact hyperfine field of zero.", "At Ir2, a coarser mesh of k-points changes the quadrupole splitting by 0.02 mm/s.", "At Ir2 the calculation gives a contact hyperfine field of size 11.8 T.", "At Ir3, a coarser mesh of k-points changes the quadrupole splitting by 0.04 mm/s.", "At Ir3 the calculation gives a contact hyperfine field of zero.", "By Löwdin's projections in the DFT code, Ir1's d orbitals hold 7.93 electrons, and dxy + dx²−y² − (dxz + dyz)/2 − dz² is +0.09, with z along the axis of Vzz; Ir2's d orbitals hold 7.88 electrons, and dxy + dx²−y² − (dxz + dyz)/2 − dz² is +0.04, with z along the axis of Vzz; Ir3's d orbitals hold 7.92 electrons, and dxy + dx²−y² − (dxz + dyz)/2 − dz² is +0.05, with z along the axis of Vzz. These counts move charge from anions to cations, so they compare only between sites with like neighbours, and to about 0.03 electron. A positive imbalance makes Vzz more positive, but uneven p orbitals, which aren't counted, often outweigh it.", "The isomer shift is against Ir metal, from the density at the nucleus by a straight line that is fitted to the measured shifts of 7 sites. So few sites make the known error itself unsure, and five of them are complex ions, which we calculated in salts of our own choice."]}, "run_times": {"this_property": ["r²SCAN single point with electric field gradients (12 atoms, 1,152 k-points, spin-polarised): 61 s on 16 vCPUs (Intel Xeon).", "r²SCAN single point with electric field gradients on a coarser k-mesh as a check (12 atoms, 540 k-points, spin-polarised): 2.1 min on 4 vCPUs (Intel Xeon).", "r²SCAN single point (12 atoms, 540 k-points, spin-polarised): 29 s on 16 vCPUs (AMD EPYC).", "Together these used 32 vCPU-minutes."]}}